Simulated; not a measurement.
{"formula": "AgPdPtF6", "space_group": "P4_2nm", "property": "Bader charges", "method": {"name": "r²SCAN, with Bader's analysis of the density", "program": "our DFT code", "known_error": "In our tests on over 100 crystals, our DFT code's and VASP's mean charges of an element differed by 0.01 e in the median, and by about 0.3 e at most, in perchlorates, where our DFT code's match a calculation with all the electrons."}, "notes": ["A Bader charge is not an oxidation state: in a salt it's usually smaller, and in an alloy it also counts how the atoms share the space.", "Our own script averages the atoms' charges, and gives any maximum of the density on a bond between two like atoms of a non-metal or metalloid to those atoms.", "The values leave out spin–orbit coupling.", "The remaining notes are on the crystal's structure and ground state.", "r²SCAN can choose the wrong magnetic order, or give one to a crystal that really has none."], "caution": "The crystal's structure or ground state is in some doubt; see the notes after the results.", "values": {"mean_charges_e": {"Ag": 0.87, "Pd": 1.0, "Pt": 1.87, "F": -0.62}, "mean_basin_volumes_Å3": {"Ag": 19.3, "Pd": 18.8, "Pt": 13.4, "F": 13.8}}, "structure": {"cell": {"a": 5.021, "c": 10.644}, "sites": [["Ag", "2a", 0, 0, 0], ["Pd", "2a", 0, 0, 0.3272], ["Pt", "2a", 0, 0, 0.6682], ["F", "4c", 0.1746, 0.1746, 0.5231], ["F", "4c", 0.1875, 0.1875, 0.8102], ["F", "4c", 0.2224, 0.2224, 0.1702]], "relaxed_in": "r²SCAN", "starting_structure": "a calculated one from the Alexandria database"}, "ground_state": {"method": "r²SCAN", "program": "our DFT code", "energy_above_hull_meV_per_atom": 111, "magnetic_order": "ferromagnetic"}, "notes_on_the_results": {"notes": ["The remaining notes are on the crystal's structure and ground state.", "Without a U, the gap in r²SCAN of a compound with moments on an open d shell can be several times too narrow."]}, "run_times": {"this_property": ["Our DFT code, r²SCAN single point with Bader charges (18 atoms, 144 k-points, spin-polarised): 1.9 min on 4 vCPUs (AMD EPYC)."]}}